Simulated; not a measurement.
{"formula": "Ba3Ag3Sn", "space_group": "C2/m", "property": "orbital make-up of the electronic states", "method": {"name": "r²SCAN, with Löwdin's projections of the states", "program": "our DFT code", "known_error": "In our tests on 61 crystals, our DFT code and VASP agreed within 0.05 eV on a centre and 1 point on a share nine times in ten, but another choice of orbitals often changes a share by 10 to 60% of itself, and typically moves a centre by 0.1 eV, or by 0.3 for an early metal's d and 0.7 for a metal's p."}, "notes": ["Our DFT code projects the states on free atoms' orbitals, made orthogonal by Löwdin's method, and our own script averages over energy, so counts and shares are approximate.", "A shell's centre is the mean energy of the middle 80% of its filled states, over all its element's atoms, and its marks are the means around their 10% and 90% points. Its count includes its share of the bonds, so a formally empty shell has one too.", "Energies are from the Fermi level, and states are counted down to −12 eV, or −17 for Ba 5p, Sn 5s and Sn 5p. A shell may have gaps between its marks, so its centre is a mean and needn't be a level. Weight in a distant band can pull a mark far out, and the centre too.", "Densities of states are of both spins, and are converged to about 5%, except beside narrow peaks and in dips. Those at the Fermi level are averaged over about 0.1 eV, so beside a steep edge they take in its tail.", "The rest of the states lies in shells that aren't named, such as most elements' outer s, or in no orbital, as between the atoms. Most metals' empty p shells aren't projected on, so their neighbours' counts and shares take in part of that weight.", "The empty d shell of Ba is projected on for the shares, and not for the counts.", "The d shell of Ba is wide enough to take in part of the neighbours' states, so its weight at the Fermi level can be too high.", "These states are calculated without spin–orbit coupling, which would split Ba 5p and Sn 5p."], "values": {"filled_shells": {"Ba 5p": {"electrons_per_atom": 6.0, "centre_eV": -14.27, "lower_mark_eV": -14.7, "upper_mark_eV": -13.9}, "Ag 4d": {"electrons_per_atom": 9.9, "centre_eV": -4.81, "lower_mark_eV": -5.3, "upper_mark_eV": -4.3}, "Sn 5s": {"electrons_per_atom": 1.7, "centre_eV": -6.94, "lower_mark_eV": -7.6, "upper_mark_eV": -2.8}, "Sn 5p": {"electrons_per_atom": 3.9, "centre_eV": -1.42, "lower_mark_eV": -4.3, "upper_mark_eV": -0.3}}, "states_at_the_fermi_level_per_eV_per_atom": 0.5, "mean_states_per_eV_per_atom_in_ranges_from_the_fermi_level": {"−1.5 to 0 eV": 0.53, "−0.3 to 0 eV": 0.53, "0 to 0.3 eV": 0.57, "0 to 1.5 eV": 0.89}, "shares_at_the_fermi_level_percent": {"Ba 5d": 51, "Sn 5p": 17, "Ag 4d": 2, "Sn 5s": 1, "the rest": 29}, "states_at_the_fermi_level_per_eV_per_atom_of_its_element": {"Ba 5d": 0.59, "Ag 4d": 0.027, "Sn 5s": 0.022, "Sn 5p": 0.6}}, "structure": {"cell": {"a": 12.322, "b": 4.875, "c": 17.358, "beta": 107.82}, "sites": [["Ba", "4i", 0.0448, 0, 0.2743], ["Ba", "4i", 0.1726, 0, 0.5755], ["Ba", "4i", 0.3219, 0, 0.9097], ["Ag", "4i", 0.0491, 0, 0.9363], ["Ag", "4i", 0.3422, 0, 0.2756], ["Ag", "4i", 0.4704, 0, 0.5746], ["Sn", "4i", 0.4069, 0, 0.1299]], "relaxed_in": "r²SCAN", "starting_structure": "a calculated one from the Alexandria database"}, "ground_state": {"method": "r²SCAN", "program": "our DFT code", "energy_above_hull_meV_per_atom": 96, "magnetic_order": "none"}, "notes_on_the_results": {"notes": ["Within 1.5 eV of the Fermi level the density of states, per eV and atom and averaged over about 0.1 eV, is highest (1.18) at +1.15 eV. Within 1.5 eV of the Fermi level it is lowest (0.21) at −1.30 eV."]}, "run_times": {"this_property": ["Our DFT code, r²SCAN single point with density of states, 2 runs (14 atoms, 8×8×8 k-mesh, 15×15×15 k-mesh for the density of states): 8.2 to 9.2 min each on 16 vCPUs (Intel Xeon).", "Of these, the runs added for the analysis of the shells (methods run: r²SCAN) used 2.2 vCPU-hours.", "Of these, the runs added for the analysis of the Fermi level (methods run: r²SCAN) used 2.5 vCPU-hours.", "A calculation may also rest on runs that weren't added for it."]}}